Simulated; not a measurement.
{"formula": "LiV3O8", "space_group": "P2_1/m", "property": "orbital make-up of the electronic states", "method": {"name": "r²SCAN, with Löwdin's projections of the states", "program": "our DFT code", "known_error": "In our tests on 61 crystals, our DFT code and VASP agreed within 0.05 eV on a centre and 1 point on a share nine times in ten, but another choice of orbitals often changes a share by 10 to 60% of itself, and typically moves a centre by 0.1 eV, or by 0.3 for an early metal's d and 0.7 for a metal's p."}, "notes": ["Our DFT code projects the states on free atoms' orbitals, made orthogonal by Löwdin's method, and our own script averages over energy, so counts and shares are approximate.", "A shell's centre is the mean energy of the middle 80% of its filled states, over all its element's atoms, and its marks are the means around their 10% and 90% points. Its count includes its share of the bonds, so a formally empty shell has one too.", "What a shell has below the lowest energy that is counted, as in the 2s bands of N, O and F, is left out, so its count can be short.", "Energies are from the valence-band top, and states are counted down to −12 eV. A shell may have gaps between its marks, so its centre is a mean and needn't be a level. Weight in a distant band can pull a mark far out, and the centre too.", "The shares of the highest filled and the lowest empty state are means over any states that are degenerate with them. Those within 0.3 eV can differ, since a flatter band nearby can outweigh that state.", "The rest of the states lies in shells that aren't named, such as most elements' outer s, or in no orbital, as between the atoms. Most metals' empty p shells aren't projected on, so their neighbours' counts and shares take in part of that weight.", "The remaining notes are on the crystal's structure and ground state.", "The gap in r²SCAN is typically 20 to 30% too narrow, by our tests."], "structure": {"cell": {"a": 6.687, "b": 3.547, "c": 11.736, "beta": 104.67}, "sites": [["Li", "2e", 0.1839, 0.25, 0.1818], ["V", "2e", 0.6964, 0.25, 0.0381], ["V", "2e", 0.7304, 0.25, 0.3069], ["V", "2e", 0.8691, 0.25, 0.5808], ["O", "2e", 0.0527, 0.25, 0.4286], ["O", "2e", 0.1809, 0.25, 0.6758], ["O", "2e", 0.3928, 0.25, 0.9589], ["O", "2e", 0.5043, 0.25, 0.22], ["O", "2e", 0.6695, 0.25, 0.4506], ["O", "2e", 0.7628, 0.25, 0.6884], ["O", "2e", 0.8224, 0.25, 0.938], ["O", "2e", 0.8738, 0.25, 0.1731]], "relaxed_in": "r²SCAN", "starting_structure": "a calculated one from the Materials Project"}, "values": {"filled_shells": {"V 3d": {"electrons_per_atom": 2.9, "centre_eV": -3.3, "lower_mark_eV": -4.8, "upper_mark_eV": -1.5}, "O 2p": {"electrons_per_atom": 4.7, "centre_eV": -2.37, "lower_mark_eV": -4.6, "upper_mark_eV": -0.6}}, "shares_within_0.3_eV_of_the_valence_band_top_percent": {"O 2p": 95, "V 3d": 4, "the rest": 1}, "shares_within_0.3_eV_of_the_conduction_band_bottom_percent": {"V 3d": 90, "O 2p": 9, "the rest": 1}, "shares_of_the_highest_filled_state_percent": {"O 2p": 95, "V 3d": 4, "the rest": 1}, "shares_of_the_lowest_empty_state_percent": {"V 3d": 95, "O 2p": 5}}, "ground_state": {"method": "r²SCAN", "program": "our DFT code", "energy_above_hull_meV_per_atom": 0, "magnetic_order": "none"}, "run_times": {"this_property": ["Our DFT code, r²SCAN single point with density of states (24 atoms, 84 k-points, 720-point k-mesh for the density of states): 43 s on 16 vCPUs (AMD EPYC)."]}}